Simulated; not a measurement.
{"what": "The passage of one Ne atom from the gas through monolayer h-BN with a single B vacancy.", "series": ["Gases through monolayer h-BN with a single B vacancy (the gas changes)", "Ne through openings in monolayer h-BN (the opening changes)"], "method": "Plane-wave PAW DFT in VASP 6.6.1, with Gaussian smearing of 0.01 eV, and a correction of the energy for the cell's dipole. Structures, and every value that names no other method, are from r²SCAN+rVV10 on Γ alone, at its own lattice constant. Structures, paths and vibrations are on quicker settings (450 eV, coarser grids and softer datasets), and the values under energies are single points at 500 eV. At each minimum and top the next lower total moment was tried too. So was the next higher, if the free guest and the empty sheet have that much, if moments were opposed, or if the gap for turning a spin was under 1.2 eV. Where a low-lying state had two or more unpaired electrons on separate atoms, one start with those opposed was tried as well. The values of HSE06+D3(BJ), rev-vdW-DF2, RPBE+D3(0) are single points at those structures, from r²SCAN+rVV10's lowest spin state and any of another total within 0.4 eV, and not their own minima or saddles. D3 is added by the library dftd3, with no three-body term. The periodic cell is neutral, with one guest, and the sheet free-standing, with no substrate or field. Spin is collinear, with no spin–orbit coupling. Energies are static, with no zero-point or thermal terms, except where they say so.", "search": "The learned potential PET-MAD-S 1.6 proposed the structures. It relaxed the gas from 36 random places and turns within the sheet, each at a fixed height and within 1.9 Å of the defect's middle, and from ten above it. From 1 of the lowest of those in which the gas and the sheet stayed whole, it pulled the gas out to both sides, which gave 1 whole way through. r²SCAN+rVV10 followed the lowest from end to end, by our own optimiser: each image was relaxed across the path, with a spring to its proposed place, and the saddles of any highest humps were then converged with no spring. A saddle's order was tested only in the gas's own vibrations. Minima were relaxed in r²SCAN+rVV10 with every atom free and the cell fixed. No way was tried on which the gas comes out in pieces or changes atoms with the sheet, and reactions weren't searched for, so a lower route or minimum may exist.", "lab_check": "This kind missed four of its five marks against measurements, in r²SCAN+rVV10, one of them only for want of two rates. The barriers out of bilayer silica's cage for Ar, Kr and Xe are 1% under, 11% over and 22% over those that we infer from release temperatures on Ru (Zhong et al., Adv. Funct. Mater. 29, 1806583), so their rise from Ar to Xe is 57% too steep. Ten wells on graphene are 19% deeper in all than values scaled from graphite's, and neon's twice as deep. Three wells' heights are within 4%. Of twelve measured limits on rates through perfect sheets, ten are met, and for two we have no rate. We found no measured barrier for a known vacancy, boundary or hole, so those are unchecked.", "known_errors": "The search can miss a lower path or minimum. Eight random cases were searched again, harder and from another seed: seven gave the same within 2 meV, and one a top 16% higher. In cells 1.8 times as large, three cases on graphene and h-BN had tops and wells within 7%. The other functionals are at the main one's lattice constant, so part of their spread is strain. In graphene and h-BN, RPBE gains about 0.8 eV for each Å by which the sheet's bonds lengthen in all, which can be most of a low barrier, and rev-vdW-DF2 a third of that. On the chalcogenides that turns the relaxations' noise into up to 0.01 eV, or all of helium's well. ", "definitions": "Energies count from the free, relaxed gas and the empty sheet, unless they say otherwise. The path runs from above the sheet to below it. A height is that of the gas's centre of mass over the sheet's middle plane, as that lies about the opening. A well is a minimum in which the gas is whole, and none of its atoms lies within 1.2 times their covalent radii's sum of one of the sheet's. A minimum that fails that test counts as bonded, but for a noble gas's. The energy that is simply called the well's is that of the lowest before the path's first hump, or where the faces are alike, of any deeper one after its last, whose mirror image would come first. One within the opening is any between the first and last humps, and can lie outside the sheet. The contacts are the shortest, and the tightest for the atoms' covalent radii, and needn't be whole shells. An element's widening is the mean move, away from the gas and within the sheet's plane, of its atom that is nearest to the gas and any up to 0.3 Å further.", "empty_sheet": {"cell": "N36B35", "lattice_constant_A": 2.498, "faces_are_alike": true, "widest_straight_channel_radius_to_the_nuclei_A": 1.55, "buckling_A": 0.58, "cell_moment_muB": {"r²SCAN+rVV10": 1.0, "HSE06+D3(BJ)": 1.0, "rev-vdW-DF2": 1.0, "RPBE+D3(0)": 1.0}, "largest_opposed_moments_in_the_atoms'_spheres_muB": {"r²SCAN+rVV10": [0.61, -0.55], "HSE06+D3(BJ)": [0.62, -0.57], "rev-vdW-DF2": [0.52, -0.38], "RPBE+D3(0)": [0.53, -0.42]}, "gap_between_the_cells_levels_at_Γ_eV": {"r²SCAN+rVV10": 1.27, "HSE06+D3(BJ)": 2.17}, "about": "It was relaxed from the lowest form that an earlier search, in our DFT code, had found from starts near the plain cut. One whose atoms have hopped to other sites could be lower.", "largest_move_as_the_opening_relaxed_A": 0.33}, "free_gas": {"moment_muB": 0}, "energies": {"top_over_the_free_gas_eV": {"r²SCAN+rVV10": 2.92, "HSE06+D3(BJ)": 3.09, "rev-vdW-DF2": 3.11, "RPBE+D3(0)": 3.12}, "well_over_the_free_gas_eV": {"r²SCAN+rVV10": -0.059, "HSE06+D3(BJ)": -0.029, "rev-vdW-DF2": -0.039, "RPBE+D3(0)": -0.042}, "top_over_the_well_eV": {"r²SCAN+rVV10": 2.98, "HSE06+D3(BJ)": 3.12, "rev-vdW-DF2": 3.15, "RPBE+D3(0)": 3.16}}, "agreement": {"top_over_the_free_gas": "The 4 functionals span 0.20 eV (7% of r²SCAN+rVV10's value), and agree on the sign.", "well_over_the_free_gas": "The 4 functionals span 0.030 eV (51% of r²SCAN+rVV10's value), and agree on the sign.", "note": "At the top the sheet's bonds are 0.57 Å longer in all than when it is empty. By a fit across our cases, that alone lowers RPBE+D3(0)'s value by about 0.5 eV, as the sheet isn't at its own lattice constant, so the spread here isn't that of the fully relaxed methods."}, "the_gas's_vibrations_per_cm": {"about": "Harmonic, with the sheet held still, and negative where imaginary. Those under about 100 are within the noise.", "at_the_top": [383, 418], "along_the_path": -165}, "what_zero_point_energy_would_add_to_the_top_eV": 0.05, "rates": {"about": "Passages a second through one opening, from the gas at 1 bar, by harmonic transition-state theory with no tunnelling: the prefactor times exp(−top/kT). The prefactor has the ideal gas's free energy, and its vibrations and zero-point energy, free and at the top, with the sheet held still and soft or imaginary modes taken as at least 50 cm⁻¹. It counts one saddle, however many alike there are, and assumes that the opening is empty, so it's rough, by a factor of ten or more. A method whose rate would exceed that at which the gas arrives at the channel is left out.", "at_25_C": {"the_gas's_entropy_J_per_mol_K": 146, "log10_of_arrivals_per_s": 8.4, "log10_of_the_prefactor_per_s": 5.5, "log10_of_the_rate_per_s": {"r²SCAN+rVV10": -43.8, "HSE06+D3(BJ)": -46.7, "rev-vdW-DF2": -47.0, "RPBE+D3(0)": -47.2}, "spread_in_decades": 3.4}, "at_400_C": {"the_gas's_entropy_J_per_mol_K": 163, "log10_of_arrivals_per_s": 8.2, "log10_of_the_prefactor_per_s": 5.8, "log10_of_the_rate_per_s": {"r²SCAN+rVV10": -16.0, "HSE06+D3(BJ)": -17.3, "rev-vdW-DF2": -17.5, "RPBE+D3(0)": -17.5}, "spread_in_decades": 1.5}}, "well_before_the_top": {"height_A": 2.73, "from_the_axis_A": 0.86, "closest_contacts_A": ["Ne to N 3.17", "Ne to B 3.32", "Ne to N 3.33", "Ne to N 3.36", "Ne to B 3.52", "Ne to B 3.59"], "bader_charge_e": -0.01, "largest_move_of_a_sheet_atom_A": 0.06, "cell_moment_muB": {"r²SCAN+rVV10": 1.0, "HSE06+D3(BJ)": 1.0, "rev-vdW-DF2": 1.0, "RPBE+D3(0)": 1.0}, "largest_opposed_moments_in_the_atoms'_spheres_muB": {"r²SCAN+rVV10": [0.61, -0.55], "HSE06+D3(BJ)": [0.62, -0.58], "rev-vdW-DF2": [0.52, -0.38], "RPBE+D3(0)": [0.53, -0.42]}, "gap_between_the_cells_levels_at_Γ_eV": {"r²SCAN+rVV10": 1.28, "HSE06+D3(BJ)": 2.19}}, "top_of_the_path": {"height_A": -0.07, "from_the_axis_A": 0.14, "closest_contacts_A": ["Ne to N 2.06", "Ne to N 2.07", "Ne to N 2.07", "Ne to B 2.50", "Ne to B 2.51", "Ne to B 2.54"], "bader_charge_e": -0.02, "widening_A": {"N": 0.25, "B": 0.04}, "largest_move_of_a_sheet_atom_A": 1.06, "cell_moment_muB": {"r²SCAN+rVV10": 1.0, "HSE06+D3(BJ)": 1.0, "rev-vdW-DF2": 1.0, "RPBE+D3(0)": 1.0}, "largest_opposed_moments_in_the_atoms'_spheres_muB": {"r²SCAN+rVV10": [0.66, -0.66], "HSE06+D3(BJ)": [0.66, -0.66], "rev-vdW-DF2": [0.62, -0.61], "RPBE+D3(0)": [0.62, -0.61]}, "gap_between_the_cells_levels_at_Γ_eV": {"r²SCAN+rVV10": 2.35, "HSE06+D3(BJ)": 3.29}, "energy_of_deforming_the_sheet_alone_eV": 1.42}, "path": {"about": "In r²SCAN+rVV10 on the quicker settings, with the smearing's entropy. Here energies count from the first image, in which the gas is already near the sheet, at about -0.04 eV from the free gas. The images include the saddles that were climbed. The others are only roughly relaxed, on springs, and can lie a few per cent over those. Of two humps that mirror each other only one was climbed.", "images_height_A": [3.28, 2.74, 2.2, 1.68, 1.2, 0.71, 0.21, -0.07, -0.77, -1.23, -1.7, -2.2, -2.75, -3.29], "images_eV": [0.0, -0.01, 0.04, 0.34, 1.08, 2.06, 2.79, 2.91, 2.3, 1.35, 0.4, 0.04, -0.02, 0.0], "images_cell_moment_muB": [1.0, 1.0, 1.0, 1.0, 1.0, 1.0, 1.0, 1.0, 1.0, 1.0, 1.0, 1.0, 1.0, 1.0], "saddles": [{"height_A": -0.07, "eV": 2.91}]}, "structures": {"about": "Cartesian positions in Å, from r²SCAN+rVV10, of the guest and then of 24 of the sheet's atoms about its way.", "cell": [[14.99, 0.0, 0.0], [-7.495, 12.982, 0.0], [0.0, 0.0, 14.0]], "empty": ["N 1.34 -0.77 -0.01", "B -1.26 2.15 0.11", "N 0.02 1.58 0.28", "N -1.25 3.61 0.11", "B 1.22 -2.18 0.00", "N 2.49 -2.88 0.02", "B 2.49 0.03 -0.01", "N 3.75 -0.72 -0.02", "B 1.28 2.18 0.11", "N 2.52 1.46 0.01", "B 0.00 4.33 0.10", "N 1.26 3.63 0.10", "B 3.74 -2.16 0.00", "B 3.76 2.18 -0.01", "N -3.75 -0.73 -0.11", "B -3.75 -2.17 -0.10", "N -2.51 -2.90 -0.10", "B -2.50 0.01 -0.12", "N -1.36 -0.81 -0.30", "B -3.75 2.16 0.00", "N -2.50 1.44 -0.01", "B 0.00 -4.34 0.01", "B -1.25 -2.20 -0.12", "N -0.01 -2.91 -0.02"], "well_before_the_top": ["Ne -0.55 -0.66 2.71", "N 1.34 -0.77 -0.02", "B -1.26 2.15 0.10", "N 0.02 1.58 0.28", "N -1.25 3.61 0.11", "B 1.22 -2.17 -0.02", "N 2.49 -2.88 0.00", "B 2.49 0.03 -0.01", "N 3.75 -0.72 -0.02", "B 1.28 2.18 0.12", "N 2.52 1.46 0.02", "B 0.00 4.33 0.11", "N 1.26 3.63 0.11", "B 3.74 -2.16 -0.01", "B 3.76 2.18 0.01", "N -3.75 -0.73 -0.13", "B -3.75 -2.17 -0.11", "N -2.51 -2.90 -0.11", "B -2.50 0.01 -0.14", "N -1.36 -0.81 -0.35", "B -3.74 2.16 -0.01", "N -2.50 1.44 -0.02", "B 0.00 -4.34 0.00", "B -1.25 -2.20 -0.14", "N -0.01 -2.91 -0.03"], "top_of_the_path": ["Ne 0.01 0.14 -0.26", "N 1.65 -0.85 -1.01", "B -1.25 2.20 0.44", "N 0.00 1.78 1.02", "N -1.26 3.64 0.30", "B 1.31 -2.19 -0.63", "N 2.53 -2.91 -0.29", "B 2.55 0.00 -0.29", "N 3.78 -0.73 -0.06", "B 1.25 2.20 0.44", "N 2.44 1.41 0.09", "B 0.00 4.35 0.29", "N 1.26 3.64 0.30", "B 3.76 -2.18 -0.12", "B 3.71 2.15 0.10", "N -3.78 -0.73 -0.06", "B -3.76 -2.18 -0.12", "N -2.53 -2.91 -0.29", "B -2.55 0.00 -0.29", "N -1.65 -0.85 -1.01", "B -3.71 2.15 0.11", "N -2.44 1.41 0.09", "B 0.00 -4.30 -0.33", "B -1.31 -2.19 -0.63", "N 0.00 -2.85 -0.57"]}, "run_times": ["r²SCAN+rVV10 relaxations of the perfect sheet's unit in VASP, at eight lattice constants (2 atoms): 412 s on 8 vCPUs (AMD EPYC).", "r²SCAN+rVV10 relaxation in VASP, with any trials of other spin states, 4 runs (71 to 72 atoms): 2,662 to 7,369 s each on 16 vCPUs (AMD EPYC, Intel Xeon).", "a search for resting places and paths, by the learned potential PET-MAD-S 1.6 (72 atoms): 359 s on 8 vCPUs (Intel Xeon).", "r²SCAN+rVV10 relaxation of one image across its path, in VASP, 14 runs (72 atoms): 620 to 2,151 s each on 16 vCPUs (AMD EPYC, Intel Xeon).", "r²SCAN+rVV10 search for a saddle in VASP, with the guest's vibrations and any trials of other spin states there (72 atoms): 1,895 s on 16 vCPUs (AMD EPYC).", "single points in VASP, with any trials of other spin states, by r²SCAN+rVV10, rev-vdW-DF2, RPBE+D3(0), 3 runs (71 to 72 atoms): 1,610 to 2,114 s each on 16 vCPUs (AMD EPYC).", "single points in VASP, with any trials of other spin states, by r²SCAN+rVV10, HSE06+D3(BJ), 3 runs (71 to 72 atoms): 922 to 1,672 s each on 32 vCPUs (AMD EPYC, Intel Xeon).", "single points in VASP, with any trials of other spin states, by r²SCAN+rVV10 (71 atoms): 854 s on 16 vCPUs (AMD EPYC).", "single points in VASP, with any trials of other spin states, by r²SCAN+rVV10, rev-vdW-DF2, RPBE+D3(0) (1 atoms): 207 s on 8 vCPUs (AMD EPYC).", "single points in VASP, with any trials of other spin states, by r²SCAN+rVV10, HSE06+D3(BJ) (1 atoms): 106 s on 8 vCPUs (Intel Xeon).", "single points in VASP, with any trials of other spin states, by r²SCAN+rVV10 (1 atoms): 58 s on 8 vCPUs (AMD EPYC)."]}